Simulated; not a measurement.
{"series": "Zr on the Si site of amorphous SiO₂ in a stack of orthorhombic Hf₀.₅Zr₀.₅O₂(100) on amorphous SiO₂, by its depth at interface 1, orthorhombic Hf₀.₅Zr₀.₅O₂(100) under amorphous SiO₂", "what_changes": "its depth, and with it the local bonds and strain, and the potential of any built-in field, which in a glass is an accident of this small cell", "about": "These values are gathered from the members' own records, and the series may have further members that aren't given here. A pair of members is compared in the methods that have both. The methods disagree on it if two put it in opposite orders, each by more than any stated margin, and it's otherwise too close to tell if one is within that margin. Signs are counted likewise. A percentage is null where the mean size is within the margin. Agreement between methods doesn't show that they're right.", "quantities": [{"quantity": "the level 0/−1, in eV over the valence edge of orthorhombic Hf₀.₅Zr₀.₅O₂", "methods_and_checks": ["Plane-wave PAW DFT, with waves that fade out about a cutoff of 510 eV and end at 561, the one k-point (¼, ¼, ¼) and 0.01 eV of Gaussian smearing. The meta-GGA r²SCAN and the screened hybrid HSE06 each relaxed all the atoms, at a fixed lattice. Each cell is a periodic stack of 200 to 350 atoms or so, and a charge's images are corrected for in a model of layered dielectrics. Each charge has the lowest form that a search found near that site with the charge kept at the defect. Where a level lies outside the stack's gap, one of its charges is only metastable, and may lie several eV over a form that gives its carrier to the bands. A layer's band edges are calculated apart, in the same functional on a k-mesh, and lined up by the potential at its inner atoms. They are the bulk material's, and lack a thin layer's confinement, though a monolayer's are those of the lone sheet. A crystal's have r²SCAN's shift from spin–orbit coupling, which nothing else has, and a glass's lie in the tails of its bands. Against 10 measured levels of dangling bonds at Si and SiC under SiO₂, HSE06 was 0.58 eV off on average (28% of the gap). That failed our check, as it did no better between like cases than predicting no change. On Si its +1/0 levels were on average 0.31 eV too low (28%), and its 0/−1 levels 0.13 eV too high (12%). On SiC those of a C adatom over a second-layer C, which may not be the measured centre, were 2.01 eV too high (62%). Against 46 measured levels of main-group defects in bulk crystals, placed in the middle of such stacks' channels, HSE06 gave a value for 43, and was 0.13 eV off on average (7% of the gap). That missed our marks, but beat predicting no change between like cases. Against 24 measured levels of transition metals placed likewise, HSE06 was 0.18 eV off on average (13% of the gap). That passed our check. Against 9 measured levels in insulators, which are less surely assigned, HSE06 gave a value for 7, and was 0.54 eV off on average (8% of the insulator's calculated gap), mostly too low. That missed our marks, but beat predicting no change between like cases. Against 36 measured valence offsets at insulators, HSE06 was 0.73 eV off on average (36% of their size), mostly too low. That missed our marks, but beat predicting no change between like cases. HSE06's isotropic hyperfine couplings were a median of 22% from 9 measured ones. That missed our marks, but beat predicting no change between like cases."], "members": [{"member": "1.1 Å into the amorphous SiO₂ from interface 1, orthorhombic Hf₀.₅Zr₀.₅O₂(100) under amorphous SiO₂ (at Si187, which was bonded to four O)", "note": "In HSE06's charge +2 the stack's own anions have bonded to each other (O94–O147), which takes two holes. A level that makes such a bond may be the stack's own, and the search reaches it beside only some defects.", "HSE06": 5.6, "HISS": 6.24, "TASK": 5.06, "r²SCAN": 4.71}, {"member": "1.5 Å into the amorphous SiO₂ from interface 1, orthorhombic Hf₀.₅Zr₀.₅O₂(100) under amorphous SiO₂ (at Si154, which was bonded to four O)", "HSE06": 5.36, "HISS": 6.01, "TASK": 5.05, "r²SCAN": 4.56}], "agreement": {"margin": 0.05, "HISS against HSE06": {"on_each_member's_sign": {"agree": 2, "disagree": 0}, "on_each_pair's_order": {"agree": 1, "disagree": 0}, "mean_difference": 0.645, "mean_absolute_difference_as_percent_of_the_mean_size": 11.8, "mean_absolute_difference_in_changes_between_members_as_percent_of_their_mean_size": 4.2}, "TASK against HSE06": {"on_each_member's_sign": {"agree": 2, "disagree": 0}, "on_each_pair's_order": {"agree": 0, "disagree": 0, "too_close_to_tell": 1}, "mean_difference": -0.425, "mean_absolute_difference_as_percent_of_the_mean_size": 7.8, "mean_absolute_difference_in_changes_between_members_as_percent_of_their_mean_size": 95.8}, "r²SCAN against HSE06": {"on_each_member's_sign": {"agree": 2, "disagree": 0}, "on_each_pair's_order": {"agree": 1, "disagree": 0}, "mean_difference": -0.845, "mean_absolute_difference_as_percent_of_the_mean_size": 15.4, "mean_absolute_difference_in_changes_between_members_as_percent_of_their_mean_size": 37.5}}}, {"quantity": "the formation energy of charge 0, in eV, with atoms exchanged with their elements", "methods_and_checks": ["Plane-wave PAW DFT, with waves that fade out about a cutoff of 510 eV and end at 561, the one k-point (¼, ¼, ¼) and 0.01 eV of Gaussian smearing. The meta-GGA r²SCAN and the screened hybrid HSE06 each relaxed all the atoms, at a fixed lattice. Each cell is a periodic stack of 200 to 350 atoms or so, and a charge's images are corrected for in a model of layered dielectrics. Each charge has the lowest form that a search found near that site with the charge kept at the defect. Where a level lies outside the stack's gap, one of its charges is only metastable, and may lie several eV over a form that gives its carrier to the bands. A layer's band edges are calculated apart, in the same functional on a k-mesh, and lined up by the potential at its inner atoms. They are the bulk material's, and lack a thin layer's confinement, though a monolayer's are those of the lone sheet. A crystal's have r²SCAN's shift from spin–orbit coupling, which nothing else has, and a glass's lie in the tails of its bands. Against 10 measured levels of dangling bonds at Si and SiC under SiO₂, HSE06 was 0.58 eV off on average (28% of the gap). That failed our check, as it did no better between like cases than predicting no change. On Si its +1/0 levels were on average 0.31 eV too low (28%), and its 0/−1 levels 0.13 eV too high (12%). On SiC those of a C adatom over a second-layer C, which may not be the measured centre, were 2.01 eV too high (62%). Against 46 measured levels of main-group defects in bulk crystals, placed in the middle of such stacks' channels, HSE06 gave a value for 43, and was 0.13 eV off on average (7% of the gap). That missed our marks, but beat predicting no change between like cases. Against 24 measured levels of transition metals placed likewise, HSE06 was 0.18 eV off on average (13% of the gap). That passed our check. Against 9 measured levels in insulators, which are less surely assigned, HSE06 gave a value for 7, and was 0.54 eV off on average (8% of the insulator's calculated gap), mostly too low. That missed our marks, but beat predicting no change between like cases. Against 36 measured valence offsets at insulators, HSE06 was 0.73 eV off on average (36% of their size), mostly too low. That missed our marks, but beat predicting no change between like cases. HSE06's isotropic hyperfine couplings were a median of 22% from 9 measured ones. That missed our marks, but beat predicting no change between like cases."], "members": [{"member": "1.1 Å into the amorphous SiO₂ from interface 1, orthorhombic Hf₀.₅Zr₀.₅O₂(100) under amorphous SiO₂ (at Si187, which was bonded to four O)", "note": "In HSE06's charge +2 the stack's own anions have bonded to each other (O94–O147), which takes two holes. A level that makes such a bond may be the stack's own, and the search reaches it beside only some defects.", "HSE06": -1.16, "HISS": -1.15, "r²SCAN": -1.28}, {"member": "1.5 Å into the amorphous SiO₂ from interface 1, orthorhombic Hf₀.₅Zr₀.₅O₂(100) under amorphous SiO₂ (at Si154, which was bonded to four O)", "HSE06": -1.05, "HISS": -1.09, "r²SCAN": -1.15}, {"member": "2.0 Å into the amorphous SiO₂ from interface 1, orthorhombic Hf₀.₅Zr₀.₅O₂(100) under amorphous SiO₂ (at Si176, which was bonded to four O)", "HSE06": -1.11, "HISS": -1.13, "r²SCAN": -1.13}, {"member": "5.9 Å into the amorphous SiO₂ from interface 1, orthorhombic Hf₀.₅Zr₀.₅O₂(100) under amorphous SiO₂ (at Si164, which was bonded to four O)", "HSE06": -1.53, "HISS": -1.59, "r²SCAN": -1.5}], "agreement": {"margin": 0.05, "all methods": {"on_each_member's_sign": {"agree": 4, "disagree": 0}, "on_each_pair's_order": {"agree": 4, "disagree": 0, "too_close_to_tell": 2}}, "HISS against HSE06": {"on_each_member's_sign": {"agree": 4, "disagree": 0}, "on_each_pair's_order": {"agree": 4, "disagree": 0, "too_close_to_tell": 2}, "mean_difference": -0.0275, "mean_absolute_difference_as_percent_of_the_mean_size": 2.7, "mean_absolute_difference_in_changes_between_members_as_percent_of_their_mean_size": 15.4}, "r²SCAN against HSE06": {"on_each_member's_sign": {"agree": 4, "disagree": 0}, "on_each_pair's_order": {"agree": 4, "disagree": 0, "too_close_to_tell": 2}, "mean_difference": -0.0525, "mean_absolute_difference_as_percent_of_the_mean_size": 5.6, "mean_absolute_difference_in_changes_between_members_as_percent_of_their_mean_size": 35.6}}}, {"quantity": "the formation energy of charge −1, in eV, with atoms exchanged with their elements and the Fermi level at the valence edge of orthorhombic Hf₀.₅Zr₀.₅O₂", "methods_and_checks": ["Plane-wave PAW DFT, with waves that fade out about a cutoff of 510 eV and end at 561, the one k-point (¼, ¼, ¼) and 0.01 eV of Gaussian smearing. The meta-GGA r²SCAN and the screened hybrid HSE06 each relaxed all the atoms, at a fixed lattice. Each cell is a periodic stack of 200 to 350 atoms or so, and a charge's images are corrected for in a model of layered dielectrics. Each charge has the lowest form that a search found near that site with the charge kept at the defect. Where a level lies outside the stack's gap, one of its charges is only metastable, and may lie several eV over a form that gives its carrier to the bands. A layer's band edges are calculated apart, in the same functional on a k-mesh, and lined up by the potential at its inner atoms. They are the bulk material's, and lack a thin layer's confinement, though a monolayer's are those of the lone sheet. A crystal's have r²SCAN's shift from spin–orbit coupling, which nothing else has, and a glass's lie in the tails of its bands. Against 10 measured levels of dangling bonds at Si and SiC under SiO₂, HSE06 was 0.58 eV off on average (28% of the gap). That failed our check, as it did no better between like cases than predicting no change. On Si its +1/0 levels were on average 0.31 eV too low (28%), and its 0/−1 levels 0.13 eV too high (12%). On SiC those of a C adatom over a second-layer C, which may not be the measured centre, were 2.01 eV too high (62%). Against 46 measured levels of main-group defects in bulk crystals, placed in the middle of such stacks' channels, HSE06 gave a value for 43, and was 0.13 eV off on average (7% of the gap). That missed our marks, but beat predicting no change between like cases. Against 24 measured levels of transition metals placed likewise, HSE06 was 0.18 eV off on average (13% of the gap). That passed our check. Against 9 measured levels in insulators, which are less surely assigned, HSE06 gave a value for 7, and was 0.54 eV off on average (8% of the insulator's calculated gap), mostly too low. That missed our marks, but beat predicting no change between like cases. Against 36 measured valence offsets at insulators, HSE06 was 0.73 eV off on average (36% of their size), mostly too low. That missed our marks, but beat predicting no change between like cases. HSE06's isotropic hyperfine couplings were a median of 22% from 9 measured ones. That missed our marks, but beat predicting no change between like cases."], "members": [{"member": "1.1 Å into the amorphous SiO₂ from interface 1, orthorhombic Hf₀.₅Zr₀.₅O₂(100) under amorphous SiO₂ (at Si187, which was bonded to four O)", "note": "In HSE06's charge +2 the stack's own anions have bonded to each other (O94–O147), which takes two holes. A level that makes such a bond may be the stack's own, and the search reaches it beside only some defects.", "HSE06": 4.45, "HISS": 5.09, "r²SCAN": 3.43}, {"member": "1.5 Å into the amorphous SiO₂ from interface 1, orthorhombic Hf₀.₅Zr₀.₅O₂(100) under amorphous SiO₂ (at Si154, which was bonded to four O)", "HSE06": 4.31, "HISS": 4.92, "r²SCAN": 3.41}], "agreement": {"margin": 0.05, "all methods": {"on_each_member's_sign": {"agree": 2, "disagree": 0}, "on_each_pair's_order": {"agree": 0, "disagree": 0, "too_close_to_tell": 1}}, "HISS against HSE06": {"on_each_member's_sign": {"agree": 2, "disagree": 0}, "on_each_pair's_order": {"agree": 1, "disagree": 0}, "mean_difference": 0.625, "mean_absolute_difference_as_percent_of_the_mean_size": 14.3, "mean_absolute_difference_in_changes_between_members_as_percent_of_their_mean_size": 21.4}, "r²SCAN against HSE06": {"on_each_member's_sign": {"agree": 2, "disagree": 0}, "on_each_pair's_order": {"agree": 0, "disagree": 0, "too_close_to_tell": 1}, "mean_difference": -0.96, "mean_absolute_difference_as_percent_of_the_mean_size": 21.9, "mean_absolute_difference_in_changes_between_members_as_percent_of_their_mean_size": 85.7}}}]}